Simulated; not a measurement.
{"formula": "Cu6Au3Ga", "space_group": "P2_1/m", "property": "electric field gradients and quadrupole couplings", "method": {"name": "r²SCAN", "program": "dft", "known_error": "These runs use's own PAW data, which differ from the ground state's."}, "notes": ["The gradients are for atoms at rest. Vzz is the tensor's principal value of largest size. A coupling is the size of eQVzz/h, for the isotope's tabulated quadrupole moment Q (Stone, IAEA, INDC(NDS)-0833, 2021). A site's number counts its element's sites in the structure's order.", "Spin–orbit coupling is left out, which can move the gradients at and beside Au. In our tests it moved some heavy elements' by next to nothing, and Bi's in Bi₂Se₃ by over half."], "caution": "Some of these results are doubtful; see the notes after them.", "structure": {"cell": {"a": 8.132, "b": 3.905, "c": 8.663, "beta": 95.04}, "sites": [["Cu", "2e", 0.0458, 0.25, 0.3965], ["Cu", "2e", 0.149, 0.25, 0.6964], ["Cu", "2e", 0.2288, 0.25, 0.9916], ["Cu", "2e", 0.4462, 0.25, 0.6024], ["Cu", "2e", 0.659, 0.25, 0.2005], ["Cu", "2e", 0.8689, 0.25, 0.812], ["Au", "2e", 0.3455, 0.25, 0.2974], ["Au", "2e", 0.5526, 0.25, 0.9018], ["Au", "2e", 0.7561, 0.25, 0.496], ["Ga", "2e", 0.9433, 0.25, 0.1148]], "relaxed_in": "r²SCAN", "starting_structure": "a calculated one from the Alexandria database"}, "values": {"sites": {"Cu1": {"Vzz_1e21_V_per_m2": 2.13, "asymmetry": 0.78, "isotope": "63Cu", "quadrupole_coupling_size_MHz": 11.3, "highest_NQR_line_MHz": 6.21}, "Cu2": {"Vzz_1e21_V_per_m2": 0.73, "asymmetry": 0.24, "isotope": "63Cu", "quadrupole_coupling_size_MHz": 3.9, "highest_NQR_line_MHz": 1.97}, "Cu3": {"Vzz_1e21_V_per_m2": -1.22, "asymmetry": 0.36, "isotope": "63Cu", "quadrupole_coupling_size_MHz": 6.5, "highest_NQR_line_MHz": 3.32}, "Cu4": {"Vzz_1e21_V_per_m2": -1.18, "asymmetry": 0.96, "isotope": "63Cu", "quadrupole_coupling_size_MHz": 6.26, "highest_NQR_line_MHz": 3.58}, "Cu5": {"Vzz_1e21_V_per_m2": -1.82, "asymmetry": 0.84, "isotope": "63Cu", "quadrupole_coupling_size_MHz": 9.68, "highest_NQR_line_MHz": 5.38}, "Cu6": {"Vzz_1e21_V_per_m2": -1.36, "asymmetry": 0.41, "isotope": "63Cu", "quadrupole_coupling_size_MHz": 7.23, "highest_NQR_line_MHz": 3.72}, "Au1": {"Vzz_1e21_V_per_m2": 7.49, "asymmetry": 0.33, "Vzz_axis": "at 48° to its shortest bond (to Cu)", "isotope": "197Au", "quadrupole_coupling_size_MHz": 99.1, "highest_NQR_line_MHz": 50.4}, "Au2": {"Vzz_1e21_V_per_m2": 7.71, "asymmetry": 0.2, "Vzz_axis": "at 50° to its shortest bond (to Cu)", "isotope": "197Au", "quadrupole_coupling_size_MHz": 102, "highest_NQR_line_MHz": 51.3}, "Au3": {"Vzz_1e21_V_per_m2": 5.82, "asymmetry": 0.14, "Vzz_axis": "at 47° to its shortest bond (to Cu)", "isotope": "197Au", "quadrupole_coupling_size_MHz": 76.9, "highest_NQR_line_MHz": 38.6}, "Ga": {"Vzz_1e21_V_per_m2": 2.21, "asymmetry": 0.37, "isotope": "69Ga", "quadrupole_coupling_size_MHz": 9.15, "highest_NQR_line_MHz": 4.68}}}, "ground_state": {"method": "r²SCAN", "program": "dft", "energy_above_hull_meV_per_atom": 30, "magnetic_order": "none"}, "notes_on_the_results": {"notes": ["By Löwdin's projections in the DFT code, Au1's d orbitals hold 9.75 electrons, and dxy + dx²−y² − (dxz + dyz)/2 − dz² is −0.01, with z along the axis of Vzz; Au2's d orbitals hold 9.74 electrons, and dxy + dx²−y² − (dxz + dyz)/2 − dz² is −0.01, with z along the axis of Vzz; Au3's d orbitals hold 9.75 electrons, and dxy + dx²−y² − (dxz + dyz)/2 − dz² is −0.01, with z along the axis of Vzz. These counts move charge from anions to cations, so they compare only between sites with like neighbours, and to about 0.03 electron. A positive imbalance makes Vzz more positive, but uneven p orbitals, which aren't counted, often outweigh it.", "The gradient at Au1, Au2 and Au3 is less sure than the known error says. Those of linear gold(I) were 11 to 38% too small, and those of square-planar gold(III) up to 1.9 mm/s off, most of all where the measured one is near zero.", "At Cu1, Cu2, Cu3, Cu4, Cu5, Cu6 and Ga, a coarser mesh of k-points may change the gradient by up to a quarter, or by 0.04 × 10²¹ V/m² where it is small.", "Where the asymmetry is near 1, Vzz's sign and axis say little."]}, "run_times": {"this_property": ["r²SCAN single point with electric field gradients (20 atoms, 720 k-points): 1.7 min on 16 vCPUs (Intel Xeon).", "r²SCAN single point with electric field gradients on a coarser k-mesh as a check (20 atoms, 336 k-points): 56 s on 16 vCPUs (Intel Xeon).", "r²SCAN single point (20 atoms, 336 k-points): 1.8 min on 16 vCPUs (Intel Xeon).", "Together these used 71 vCPU-minutes."]}}